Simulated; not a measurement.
{"formula": "LaPt", "space_group": "Cmcm", "property": "relaxed structure and ground state", "method": {"name": "AM05", "program": "VASP 6.6.1", "in_general": "The crystal is relaxed with density functional theory in VASP, a plane-wave PAW code, using AM05, a GGA functional, with spin. DFT starts from a learned potential's guess (PET-MAD or PET-OMat) where that lies near the starting structure, and from the starting structure too where the guess goes far. A few collinear magnetic orders are tried wherever a moment survives, and the relaxation keeps the starting symmetry unless such an order lowers it. All this is at 0 K, for perfectly ordered crystals, without zero-point energy, spin–orbit coupling, a Hubbard U or long-range dispersion forces. VASP gives the energies, forces and stresses, and our own optimiser moves the atoms and the cell, with the stress corrected for the finite cutoff."}, "values": {"volume_Å3_per_atom": 24.31, "density_g_per_cm3": 11.41, "formation_energy_eV_per_atom": -1.077, "band_gap_eV": 0.0, "magnetic_order": "none"}, "structure": {"cell": {"a": 3.934, "b": 10.974, "c": 4.506}, "sites": [["La", "4c", 0, 0.1354, 0.25], ["Pt", "4c", 0, 0.4098, 0.25]], "relaxed_in": "AM05", "starting_structure": "a calculated one from the Materials Project", "before_relaxation": {"space_group": "Cmcm", "cell": {"a": 3.985, "b": 11.166, "c": 4.546}, "sites": [["La", "4c", 0, 0.1356, 0.25], ["Pt", "4c", 0, 0.4088, 0.25]]}}, "notes_on_the_results": {"notes": ["Relaxed LaPt: space group Cmcm, 4 atoms in the primitive cell, 24.31 Å³ per atom, 11.41 g/cm³", "Neighbours: La has 7 Pt (1 at 3.01, 4 at 3.03 and 2 at 3.16 Å) and 8 La (2 at 3.73, 4 at 3.91 and 2 at 3.93 Å). Pt has 2 Pt at 3.00 Å and 7 La (1 at 3.01, 4 at 3.03 and 2 at 3.16 Å).", "Formation energy: −1.077 eV per atom, from double hcp La (space group P6_3/mmc) and fcc Pt (space group Fm-3m).", "Magnetism: no moments. No lower state came from starting with parallel or opposed spins.", "Band gap (AM05): none, so it is a metal. The density of states at the Fermi level, averaged over about 0.1 eV, is 0.71 per eV per atom."]}, "run_times": {"this_calculation": ["VASP, AM05 single point, 8 runs (light settings): from 20 s (4 atoms, 240 k-points) to 79 s (8 atoms, 120 k-points, spin-polarised) on 16 vCPUs, summing to 5.8 min.", "The learned potential PET-OMat, finite-difference Hessian to precondition DFT's relaxation, 2 runs (4 atoms): 8 s each on 4 vCPUs (Intel Xeon).", "VASP, AM05 relaxation, 2 runs (4 atoms): 94 s (200 k-points, 5 steps) and 4.7 min (1,200 k-points, 4 steps) on 16 vCPUs (AMD EPYC).", "VASP, AM05 single point with band energies (4 atoms, 480 k-points, bands at 238 k-points): 1.9 min on 16 vCPUs (AMD EPYC).", "Together these used 3.7 vCPU-hours."]}}